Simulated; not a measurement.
{"formula": "Mn2Zn", "space_group": "Cmcm", "property": "relaxed structure and formation energy", "method": {"name": "r²SCAN", "program": "dft", "known_error": "On magnetic metals in our tests, it missed measured formation enthalpies by 0.08 eV per atom and volumes by 2% on average. Its competing phases and elements may have used any of our builds. Put on one zero, their energies agreed within 0.13 meV per atom in nine of ten, but about one magnetic run in fifty ended in another state."}, "notes": ["A learned potential took the relaxation's first steps, and DFT finished it. No distortion of lower symmetry was looked for, except any that an order of spins or orbitals brings, so the crystal may be unstable against one.", "The hull is built from a list of measured and predicted phases of these elements, in the same method. Most of those were relaxed by a learned potential and then loosely by DFT, which in a few left the potential's cell as it was.", "In our tests the cohesive energies of 22 transition metals missed by 0.4 eV per atom on average, and a compound carries its elements' errors in proportion.", "The states at the Fermi level are averaged over about 0.1 eV.", "A label such as Mn1 counts that element's sites, in the structure's order.", "The formation energy is relative to antiferromagnetic δ-Mn (lower in r²SCAN than its usual form) and hcp Zn.", "r²SCAN can give a metal moments that are too large, or that the real one lacks, and can choose the wrong order.", "r²SCAN's large moments on Mn made several metals' volumes over 5% too large in our tests."], "caution": "Some of these results are doubtful; see the notes after them.", "values": {"formation_energy_eV_per_atom": -0.075, "energy_above_hull_meV_per_atom": 18, "cohesive_energy_eV_per_atom": 2.72, "band_gap_eV": 0.0, "states_at_fermi_level_per_eV_per_atom": 0.56, "unenhanced_sommerfeld_coefficient_mJ_per_K2_per_mol_of_atoms": 1.31, "density_g_per_cm3": 6.79, "volume_Å3_per_atom": 14.29, "magnetic_order": "antiferromagnetic", "kind_of_order_is_decided_in_this_method": true, "net_moment_μB_per_formula_unit": 0.0, "dimensions_of_bonding": 3, "is_polar": false, "nearest_neighbours_Å": {"Mn–Mn": 2.63, "Mn–Zn": 2.64}, "neighbours": {"Mn1": "8 Mn (2 at 2.63 and 6 at 2.96 to 3.15 Å) and 6 Zn at 2.66 Å", "Mn2": "10 Mn (6 at 2.63 to 2.66 and 4 at 3.07 to 3.15 Å) and 4 Zn (2 at 2.64 and 2 at 2.94 Å)", "Zn": "10 Mn (2 at 2.64, 6 at 2.66 and 2 at 2.94 Å) and 2 Zn at 3.07 Å"}, "lowest_mixture_of_other_formulas": [{"formula": "Mn3Zn2", "space_group": "P4/mmm", "share_of_atoms": 0.556, "formation_energy_eV_per_atom": -0.098, "structure_is_from": "our own calculations"}, {"formula": "Mn3Zn", "space_group": "P4/mmm", "share_of_atoms": 0.444, "formation_energy_eV_per_atom": -0.065, "structure_is_from": "our own calculations"}], "energy_above_that_mixture_meV_per_atom": 8}, "structure": {"cell": {"a": 3.071, "b": 12.904, "c": 4.326}, "sites": [["Mn", "4c", 0, 0.0785, 0.25], ["Mn", "4c", 0, 0.7444, 0.25], ["Zn", "4c", 0, 0.4104, 0.25]], "relaxed_in": "r²SCAN", "before_relaxation": {"source": "a calculated one from the Alexandria database", "space_group": "Cmcm", "cell": {"a": 3.547, "b": 11.203, "c": 3.867}, "sites": [["Mn", "4c", 0, 0.0969, 0.25], ["Mn", "4c", 0, 0.7472, 0.25], ["Zn", "4c", 0, 0.4184, 0.25]]}}, "notes_on_the_results": {"notes": ["The crystal's relaxation moved far from the starting structure.", "The crystal lies 18 meV per atom above another structure of this formula, one from our own calculations in space group I4/mmm. That structure has a formation energy of −0.093 eV per atom and 14.2 Å³ per atom, and is listed with 3 atoms in its primitive cell. On its own mesh of k-points, that structure's gap is zero in r²SCAN."]}, "run_times": {"relaxation_and_ground_state": ["The learned potential PET-OMat, first guess at the structure, which DFT may not use (6 atoms): 9 s on 4 vCPUs (AMD EPYC).", "r²SCAN single point, 28 runs (spin-polarised): from 4 s (6 atoms, 144 k-points) to 14 s (6 atoms, 972 k-points) on 4 vCPUs (AMD EPYC), summing to 3.6 min.", "r²SCAN single point, 14 runs (12 atoms, spin-polarised): from 4 s (270 k-points, light settings) to 32 s (504 k-points) on 16 vCPUs, summing to 2.1 min.", "r²SCAN relaxation, 11 runs (spin-polarised): from 6 s (6 atoms, 400 k-points, 4 steps) to 48 s (12 atoms, 504 k-points, 6 steps) on 16 vCPUs, summing to 2.9 min.", "r²SCAN single point with band energies (12 atoms, 528 k-points, bands at 252 k-points, spin-polarised): 14 s on 16 vCPUs (AMD EPYC).", "Together these used 99 vCPU-minutes."]}}